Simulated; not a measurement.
{"formula": "Ag2CdSBr2", "space_group": "Cmc2_1", "property": "relaxed structure and formation energy", "method": {"name": "r²SCAN+rVV10", "program": "dft"}, "notes": ["A learned potential took the relaxation's first steps, and DFT finished it. No distortion of lower symmetry was looked for, except any that an order of spins or orbitals brings, so the crystal may be unstable against one.", "The hull is built from a list of measured and predicted phases of these elements, in the same method. Most of those were relaxed by a learned potential and then loosely by DFT, which in a few left the potential's cell as it was.", "In our tests the cohesive energies of 22 transition metals missed by 0.4 eV per atom on average, and a compound carries its elements' errors in proportion.", "Our list of phases has no other structure of this formula, so none was compared.", "r²SCAN+rVV10 puts Cu's and Ag's filled d levels too high, so such a compound's gap is typically 1 to 2 eV too narrow, and can close."], "caution": "Some of these results are doubtful; see the notes after them.", "structure": {"cell": {"a": 14.061, "b": 6.738, "c": 6.448}, "sites": [["Ag", "8b", 0.1561, 0.0923, 0], ["Cd", "4a", 0, 0.4419, 0.3865], ["S", "4a", 0, 0.2391, 0.0737], ["Br", "8b", 0.1652, 0.2993, 0.5925]], "relaxed_in": "r²SCAN+rVV10", "before_relaxation": {"source": "a calculated one, made by putting other elements into a structure from the Materials Project or the Crystallography Open Database and relaxing it with the learned potential PET-OMat", "space_group": "Cmc2_1", "cell": {"a": 13.582, "b": 7.392, "c": 7.064}, "sites": [["Ag", "8b", 0.1541, 0.1824, 0], ["Cd", "4a", 0, 0.3742, 0.4611], ["S", "4a", 0, 0.3219, 0.1122], ["Br", "8b", 0.1633, 0.1845, 0.5995]]}}, "values": {"formation_energy_eV_per_atom": -0.496, "energy_above_hull_meV_per_atom": 82, "cohesive_energy_eV_per_atom": 2.78, "band_gap_eV": 1.44, "gap_is_direct": false, "least_direct_gap_eV": 1.5, "density_g_per_cm3": 5.65, "volume_Å3_per_atom": 25.45, "magnetic_order": "none", "dimensions_of_bonding": 3, "is_polar": true, "nearest_neighbours_Å": {"Cd–S": 2.44, "Ag–S": 2.45, "Ag–Br": 2.68}, "neighbours": {"Ag": "1 S at 2.45 Å and 3 Br (1 at 2.68, 1 at 2.71 and 1 at 2.98 Å) [AgSBr₃, with angles of 91 to 133°]", "Cd": "2 S at 2.44 and 2.47 Å (153° apart), 4 Br (2 at 2.84 and 2 at 3.47 Å) and 2 Cd at 3.32 Å [CdS₂Br₄ octahedron, uneven bonds, angles 80 to 110°]", "S": "2 Cd at 2.44 and 2.47 Å and 2 Ag at 2.45 Å", "Br": "3 Ag (1 at 2.68, 1 at 2.71 and 1 at 2.98 Å) and 2 Cd at 2.84 and 3.47 Å"}, "shortest_distances_of_other_pairs_Å": {"Ag–Ag": 3.46, "Ag–Cd": 3.9}, "lowest_mixture_of_other_formulas": [{"formula": "Ag2S", "space_group": "P2_1/c", "share_of_atoms": 0.5, "formation_energy_eV_per_atom": -0.107, "structure_is_from": "the Materials Project"}, {"formula": "CdBr2", "space_group": "P6_3mc", "share_of_atoms": 0.5, "formation_energy_eV_per_atom": -1.048, "structure_is_from": "the Materials Project"}], "energy_above_that_mixture_meV_per_atom": 82}, "notes_on_the_results": {"notes": ["The crystal's relaxation moved far from the starting structure.", "Through its 1 S and 3 Br, Ag shares an edge with 1 Cd, and corners with 7 Ag (Ag–Br/S–Ag 75 to 127°) and 6 Cd. Through its 2 S and 4 Br, Cd shares faces with 2 Cd, edges with 2 Ag, and corners with 12 Ag.", "The formation energy is relative to fcc Ag, hcp Cd, orthorhombic S₈ and solid Br₂.", "No moments survive from a start with parallel spins.", "The band gap is indirect, from a point near k = (0.24, 0, 0) to Γ. At their nearest, the two edges' k-points lie 0.11 Å⁻¹ apart. The least direct gap lies at Γ. Here k is in the reciprocal axes of the conventional cell."], "on_the_method": {"known_error": "On compounds with a large volume per atom in our tests, it missed measured formation enthalpies by 0.06 eV per atom and volumes by 1.7% on average. Its competing phases and elements may have used any of our builds. Put on one zero, their energies agreed within 0.13 meV per atom in nine of ten, but about one magnetic run in fifty ended in another state."}}, "run_times": {"relaxation_and_ground_state": ["The learned potential PET-MAD, first guess at the structure, which DFT may not use (12 atoms): 14 s on 4 vCPUs (AMD EPYC).", "r²SCAN+rVV10 single point, 2 runs (12 atoms): 20 s (36 k-points, spin-polarised) and 27 s (128 k-points) on 4 vCPUs (Intel Xeon).", "r²SCAN+rVV10 relaxation (12 atoms, 36 k-points, 13 steps): 28 s on 16 vCPUs (AMD EPYC).", "r²SCAN+rVV10 relaxation (12 atoms, 36 k-points, 2 steps): 22 s on 4 vCPUs (Intel Xeon).", "r²SCAN+rVV10 single point with band energies (12 atoms, 36 k-points, bands at 64 k-points): 14 s on 16 vCPUs (Intel Xeon).", "r²SCAN+rVV10 single point with band energies, 3 runs (12 atoms, 36 k-points): from 27 s (bands at 19 k-points) to 29 s (bands at 15 k-points) on 4 vCPUs (Intel Xeon), summing to 83 s.", "Together these used 22 vCPU-minutes."]}}